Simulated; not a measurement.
{"formula": "BaHg2O2Cl2", "space_group": "P4/mbm", "property": "electric field gradients and quadrupole couplings", "method": {"name": "r²SCAN", "program": "dft", "known_error": "These runs use's own PAW data, which differ from the ground state's."}, "notes": ["The gradients are for atoms at rest. Vzz is the tensor's principal value of largest size. A coupling is the size of eQVzz/h, for the isotope's tabulated quadrupole moment Q (Stone, IAEA, INDC(NDS)-0833, 2021). A site's number counts its element's sites in the structure's order.", "Spin–orbit coupling is left out, which can move the gradients at and beside Hg. In our tests it moved some heavy elements' by next to nothing, and Bi's in Bi₂Se₃ by over half.", "We haven't compared a gradient at Hg with measurement, so the known error doesn't cover it.", "The remaining notes are on the crystal's structure and ground state.", "The gap in r²SCAN is typically 20 to 30% too narrow, by our tests."], "caution": "Some of these results are doubtful; see the notes after them.", "structure": {"cell": {"a": 11.906, "c": 4.343}, "sites": [["Ba", "4g", 0.1361, 0.6361, 0], ["Hg", "8j", 0.078, 0.1727, 0.5], ["O", "8j", 0.086, 0.7714, 0.5], ["Cl", "2a", 0, 0, 0], ["Cl", "2c", 0, 0.5, 0.5], ["Cl", "4g", 0.329, 0.829, 0]], "relaxed_in": "r²SCAN", "starting_structure": "a calculated one from the Materials Project"}, "values": {"sites": {"Ba": {"Vzz_1e21_V_per_m2": -15.7, "asymmetry": 0.16, "isotope": "137Ba", "quadrupole_coupling_size_MHz": 89.5, "highest_NQR_line_MHz": 44.9}, "Hg": {"Vzz_1e21_V_per_m2": -56.2, "asymmetry": 0.06, "Vzz_axis": "at right angles to c (towards a neighbouring O)", "isotope": "201Hg", "quadrupole_coupling_size_MHz": 526, "highest_NQR_line_MHz": 263}, "O": {"Vzz_1e21_V_per_m2": -12.0, "asymmetry": 0.57, "isotope": "17O", "quadrupole_coupling_size_MHz": 7.43, "highest_NQR_line_MHz": 2.11}, "Cl1": {"Vzz_1e21_V_per_m2": 1.69, "asymmetry": 0.0, "isotope": "35Cl", "quadrupole_coupling_size_MHz": 3.35, "highest_NQR_line_MHz": 1.67}, "Cl2": {"Vzz_1e21_V_per_m2": -3.91, "asymmetry": 0.33, "isotope": "35Cl", "quadrupole_coupling_size_MHz": 7.72, "highest_NQR_line_MHz": 3.93}, "Cl3": {"Vzz_1e21_V_per_m2": -3.05, "asymmetry": 0.84, "isotope": "35Cl", "quadrupole_coupling_size_MHz": 6.03, "highest_NQR_line_MHz": 3.35}}}, "ground_state": {"method": "r²SCAN", "program": "dft", "energy_above_hull_meV_per_atom": 0, "magnetic_order": "none"}, "notes_on_the_results": {"notes": ["Among the atoms of Hg, Vzz lies along 4 different directions.", "Where the asymmetry is near 1, Vzz's sign and axis say little."]}, "run_times": {"this_property": ["r²SCAN single point with electric field gradients (28 atoms, 80 k-points): 33 s on 4 vCPUs (Intel Xeon)."]}}